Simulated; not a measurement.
{"formula": "Ti4Ge2CN", "space_group": "P-3m1", "property": "optical response and colour of a metal", "method": {"name": "r²SCAN", "program": "dft", "known_error": "In our tests on 21 metals, its reflectance near 633 nm missed the measured one by 4 percentage points in the median, but by 19 to 28 in copper, TiN and AuAl₂, and in an earlier test by 38 in VN."}, "notes": ["The spectrum is that of independent particles, without local fields or spin–orbit coupling. The free electrons' damping isn't calculated, but taken as 0.1 eV. The transitions between bands are smeared by 0.1 eV, and their lifetimes, which would smooth peaks and dips, are left out.", "A reflectance is a flat surface's at normal incidence, and the colour is that of its mirror reflection in daylight. They and ε are means over polarisations. The film is free-standing and has that mean ε, and the sunlight is AM1.5G. The sphere is far smaller than the wavelength, and a value for a range is a mean over photon energy.", "The lowest plasmon is taken as the first energy at which ε₁ rises through zero with an ε₂ under 2, or under 5 if that zero is sharp. The strongest peak of energy loss can lie far higher. Over 8 eV ε₁ often grazes zero, so the plasmon can be many eV wide, and another zero could have counted. Its energy hasn't been tested against measurement."], "values": {"unscreened_plasma_energy_of_free_electrons_eV": 4.8, "least_unscreened_plasma_energy_over_polarisations_eV": 3.47, "polarisation_of_plasmon_and_onset": "across c", "lowest_plasmon_eV": 17.05, "interband_onset_eV": null, "reflectance_percent": {"450 nm": 47, "550 nm": 51, "633 nm": 50, "650 nm": 50}, "permittivity_at_633_nm": {"ε1": 3.2, "ε2": 19}, "interband_ε2": {"0.5 eV": 44, "0.75 eV": 35, "1 eV": 34, "1.25 eV": 21, "1.5 eV": 18, "2 eV": 18, "3 eV": 15, "5 eV": 11}, "colour_CIELAB": {"L*": 76, "a*": 0, "b*": 3, "C*": 3}, "sunlight_absorbed_by_an_opaque_piece_percent": 44, "daylight_through_a_10_nm_film_percent": 25, "width_of_hyperbolic_range_eV": 0.0, "absorption_of_a_small_sphere_in_water_um2_per_um3": {"400 to 700 nm": 14, "700 to 1350 nm": 6.3}, "mean_interband_ε2_from_800_to_2500_nm": 29}, "structure": {"cell": {"a": 3.056, "c": 12.865}, "sites": [["Ti", "2d", "1/3", "2/3", 0.0904], ["Ti", "2d", "1/3", "2/3", 0.4113], ["Ge", "2d", "1/3", "2/3", 0.7486], ["C", "1a", 0, 0, 0], ["N", "1b", 0, 0, 0.5]], "relaxed_in": "r²SCAN", "starting_structure": "a calculated one from the Open Quantum Materials Database"}, "ground_state": {"method": "r²SCAN", "program": "dft", "energy_above_hull_meV_per_atom": 14, "magnetic_order": "none"}, "notes_on_the_results": {"notes": ["The free electrons' plasma energy is 4.80 eV (5.3 across c and 3.5 along c). The plasmon is given for light polarised across c, where the crystal conducts best. That polarisation's ε₁ first rises through zero at 1.68 eV, but with an ε₂ of 19 that is too damped to count as a plasmon. The lowest zero that is sharp, or has little loss, is the plasmon at 17.05 eV.", "For light polarised across c, the ε₂ of the transitions between bands is already over 1 at 0.3 eV, the lowest energy that is looked at, so no onset is given. A clear window, in which it stays under 1 just above the plasmon, is looked for only where the plasmon lies under 5 eV.", "The absorption of a small sphere of it in water has no strong, clear peak between 0.5 and 5 eV, but rises to 40 μm² per μm³ by 5 eV. The sphere's plasmon needs ε₁ near −3.5 and a small ε₂.", "From 4.23 eV to 5.86 eV, ε₁ is negative for one polarisation and positive for another, and that is the widest of several such stretches. But to count as hyperbolic it has to be larger in size than ε₂ in both, and no such range is 0.05 eV wide. Within that stretch it comes nearest at 5.30 eV, where ε is −3.0 + 11i across c and 3.9 + 15i along c."]}, "run_times": {"this_property": ["r²SCAN single point with independent-particle optics (8 atoms, 784 k-points, 98 bands, k·p interpolation between the k-points): 75 s on 4 vCPUs (AMD EPYC)."]}}